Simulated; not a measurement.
{"formula": "C6H10N4O8S2Zn", "space_group": "P-1", "property": "band gap under pressure", "method": {"name": "r²SCAN+rVV10, from cells of slightly less and more volume with the shape and atoms relaxed, at 0 K", "program": "dft", "known_error": "In our tests of r²SCAN on nine mostly stiff crystals without moments, the gap's dE/d ln V was on average 1.0 eV from the measured one and its dE/dP 7 meV per GPa, though a soft crystal's error per GPa can be many times that."}, "notes": ["Its molecules, chains or layers are only weakly bound to one another, so the modulus, and any slope per GPa, is rough.", "The remaining notes are on the crystal's structure and ground state.", "The gap in r²SCAN+rVV10 is typically 20 to 30% too narrow, by our tests."], "structure": {"cell": {"a": 7.04, "b": 7.286, "c": 7.344, "alpha": 61.26, "beta": 67.01, "gamma": 71.6}, "sites": [["Zn", "1a", 0, 0, 0], ["C", "2i", 0.1872, 0.8226, 0.6466], ["C", "2i", 0.2852, 0.8785, 0.4246], ["C", "2i", 0.3196, 0.085, 0.341], ["O", "2i", 0.0502, 0.3111, 0.8734], ["O", "2i", 0.194, 0.5762, 0.4044], ["O", "2i", 0.2922, 0.8866, 0.0702], ["O", "2i", 0.444, 0.3674, 0.7607], ["N", "2i", 0.1631, 0.9837, 0.6958], ["N", "2i", 0.2461, 0.1402, 0.5082], ["H", "2i", -0.0037, 0.3979, 0.7488], ["H", "2i", 0.1323, 0.6773, 0.7713], ["H", "2i", 0.198, 0.3256, 0.827], ["H", "2i", 0.2405, 0.2861, 0.4995], ["H", "2i", 0.3901, 0.1909, 0.1781], ["S", "2i", 0.338, 0.7318, 0.2756]], "relaxed_in": "r²SCAN+rVV10", "starting_structure": "a measured one from the Crystallography Open Database"}, "values": {"gap_slope_with_pressure_meV_per_GPa": null, "gap_slope_with_log_volume_eV": null, "least_direct_gap_slope_with_log_volume_eV": 1.56, "hydrostatic_bulk_modulus_GPa": 31.1}, "ground_state": {"method": "r²SCAN+rVV10", "program": "dft", "energy_above_hull_meV_per_atom": 205, "band_gap_eV": 5.18, "magnetic_order": "none"}, "notes_on_the_results": {"notes": ["With 2% less and more volume (steps of 0.02 in ln V), and the shape and atoms relaxed, the pressure changes by +0.66 and −0.58 GPa, which is a bulk modulus of 31.1 GPa. Each 1% of volume changes a by 0.40%, b by 0.33% and c by 0.11%, and the angles too.", "The r²SCAN+rVV10 gap changes by −33 meV when squeezed and by +25 meV when stretched. Those make no single slope, as the bottom of the conduction bands moves to another k-point when stretched. The squeezed side alone gives a dE/d ln V of 1.65 eV and the stretched side 1.24, and neither counts as a result.", "The least direct gap changes by −35 meV when squeezed and by +28 meV when stretched, so its dE/d ln V is 1.56 eV and its dE/dP is −50.2 meV per GPa."]}, "run_times": {"this_property": ["r²SCAN+rVV10 relaxation in a fixed cell, 11 runs (31 atoms, 150 k-points): from 19 s (1 step) to 69 s (5 steps) on 16 vCPUs, summing to 8.9 min.", "r²SCAN+rVV10 single point with band energies, 3 runs (31 atoms, 36 k-points, bands at 40 k-points): 9 to 14 s each on 16 vCPUs (AMD EPYC), summing to 34 s.", "Together these used 2.5 vCPU-hours."]}}